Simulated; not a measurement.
{"formula": "Mg2MnTaO6", "space_group": "P2_1/m", "property": "orbital make-up of the electronic states", "method": {"name": "r²SCAN+U (U = 1.7 eV on Mn), with Löwdin's projections of the states", "program": "our DFT code", "known_error": "In our tests on eleven compounds of Cr to Ni, VASP's U, which acts on other orbitals than our DFT code's, gave the d states 1 to 9 points more of the valence edge, in one made the lowest empty state another band's, and moved the d states' centre up by up to 0.4 eV and the anion's p down by up to 0.6 in the five where those were compared, while another choice of orbitals often changes a share by 10 to 60% of itself."}, "notes": ["Our DFT code projects the states on free atoms' orbitals, made orthogonal by Löwdin's method, and our own script averages over energy, so counts and shares are approximate.", "A shell's centre is the mean energy of the middle 80% of its filled states, over all its element's atoms, and its marks are the means around their 10% and 90% points. Its count includes its share of the bonds, so a formally empty shell has one too.", "What a shell has below the lowest energy that is counted, as in the 2s bands of N, O and F, is left out, so its count can be short.", "Energies are from the valence-band top, and states are counted down to −12 eV. A shell may have gaps between its marks, so its centre is a mean and needn't be a level. Weight in a distant band can pull a mark far out, and the centre too.", "The U lowers the filled states of the shell that it acts on and raises the empty ones, so these figures depend on its size.", "The shares of the highest filled and the lowest empty state are means over any states that are degenerate with them. Those within 0.3 eV can differ, since a flatter band nearby can outweigh that state.", "The rest of the states lies in shells that aren't named, such as most elements' outer s, or in no orbital, as between the atoms. Most metals' empty p shells aren't projected on, so their neighbours' counts and shares take in part of that weight.", "These states are calculated without spin–orbit coupling, which would split Ta 5d.", "The remaining notes are on the crystal's structure and ground state.", "In our tests on oxides, the gap in r²SCAN with a U missed measured ones by 0.5 eV on average, and was about as often too wide as too narrow.", "r²SCAN+U can choose the wrong magnetic order, or give one to a crystal that really has none."], "caution": "The crystal's structure or ground state is in some doubt; see the notes after the results.", "values": {"filled_shells": {"Mn 3d": {"electrons_per_atom": 4.9, "centre_eV": -3.8, "lower_mark_eV": -5.9, "upper_mark_eV": -1.1}, "Ta 5d": {"electrons_per_atom": 2.4, "centre_eV": -5.19, "lower_mark_eV": -6.6, "upper_mark_eV": -2.6}, "O 2p": {"electrons_per_atom": 5.1, "centre_eV": -3.54, "lower_mark_eV": -6.0, "upper_mark_eV": -1.7}}, "shares_within_0.3_eV_of_the_valence_band_top_percent": {"O 2p": 52, "Mn 3d": 39, "Ta 5d": 4, "the rest": 5}, "shares_within_0.3_eV_of_the_conduction_band_bottom_percent": {"Mn 3d": 54, "O 2p": 34, "Ta 5d": 4, "the rest": 8}, "shares_of_the_highest_filled_state_percent": {"O 2p": 55, "Mn 3d": 37, "Ta 5d": 2, "the rest": 5}, "shares_of_the_lowest_empty_state_percent": {"Mn 3d": 56, "O 2p": 30, "Ta 5d": 4, "the rest": 10}}, "structure": {"cell": {"a": 5.17, "b": 7.435, "c": 5.439, "beta": 94.69}, "sites": [["Mg", "2e", 0.0004, 0.25, 0.5641], ["Mg", "2e", 0.5192, 0.25, 0.0519], ["Mn", "2a", 0, 0, 0], ["Ta", "2d", 0.5, 0, 0.5], ["O", "2e", 0.1286, 0.25, 0.9337], ["O", "2e", 0.362, 0.25, 0.4446], ["O", "4f", 0.1967, 0.5707, 0.666], ["O", "4f", 0.3229, 0.564, 0.176]], "relaxed_in": "r²SCAN+U (U = 1.7 eV on Mn)", "starting_structure": "a calculated one from the Alexandria database"}, "ground_state": {"method": "r²SCAN+U", "program": "our DFT code", "energy_above_hull_meV_per_atom": 103, "magnetic_order": "antiferromagnetic"}, "notes_on_the_results": {"notes": ["The remaining notes are on the crystal's structure and ground state.", "The electrons with a U may settle in several states, and this is the lowest that a search found in this cell."]}, "run_times": {"this_property": ["Our DFT code, r²SCAN+U single point with density of states (40 atoms, 72 k-points, 440-point k-mesh for the density of states, spin-polarised): 3.6 min on 16 vCPUs (AMD EPYC)."]}}